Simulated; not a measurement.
{"formula": "C6H8KNO4", "space_group": "C2/c", "property": "refractive index and optical absorption", "method": {"name": "r²SCAN+rVV10 by independent particles, moved to HSE06's gap, without excitons, local fields, phonons or spin–orbit coupling", "program": "dft", "known_error": "In our tests on 54 crystals with direct gaps over 1.2 eV, it missed the refractive index measured below the gap by 3% on average, while Abbe numbers were about a quarter too high, and absorption near the edge was often only half the measured."}, "notes": ["Local fields would lower the index and the absorption most for light polarised perpendicular to its layers. In our tests on four layered semiconductors, that index less the one within the layers was 0.2 to 0.6 too high, so a large birefringence may be half the real one, and a small one many times too small or of the wrong sign.", "Coordinates of k are in the reciprocal axes of the conventional cell.", "The remaining notes are on the crystal's structure and ground state.", "The gap in r²SCAN+rVV10 is typically 20 to 30% too narrow, by our tests."], "values": {"refractive_index_at_long_wavelengths": 1.69, "electronic_permittivity": 2.86, "refractive_index_at_589_nm": 1.74, "refractive_index_at_589_nm_by_polarisation": {"at 47° from a": 1.7, "at 23° from c": 1.74, "along b": 1.78}, "birefringence_at_long_wavelengths": 0.067, "birefringence_at_589_nm": 0.079, "abbe_number": 18, "onset_of_direct_absorption_at_1_per_μm_eV": 4.14, "onset_above_band_gap_eV": 0.02, "onset_of_direct_absorption_at_10_per_μm_eV": 4.15, "direct_absorption_at_589_nm_per_μm": 0, "efficiency_of_an_ideal_solar_cell_0.5_μm_thick_by_direct_absorption_percent": 0.0}, "structure": {"cell": {"a": 23.589, "b": 5.223, "c": 14.166, "beta": 114.64}, "sites": [["K", "8f", 0.2304, 0.0747, 0.3882], ["C", "8f", 0.047, 0.4281, 0.9188], ["C", "8f", 0.0651, 0.1077, 0.157], ["C", "8f", 0.1133, 0.0942, 0.673], ["C", "8f", 0.1246, 0.2705, 0.5133], ["C", "8f", 0.1283, 0.2726, 0.7469], ["C", "8f", 0.1441, 0.0978, 0.6005], ["O", "8f", 0.0711, 0.3907, 0.502], ["O", "8f", 0.1492, 0.3137, 0.4537], ["O", "8f", 0.2031, 0.2368, 0.1903], ["O", "8f", 0.2212, 0.0834, 0.0622], ["N", "8f", 0.1902, 0.0752, 0.117], ["H", "8f", 0.0022, 0.369, 0.9157], ["H", "8f", 0.0253, 0.0828, 0.0818], ["H", "8f", 0.0415, 0.4832, 0.3457], ["H", "8f", 0.0481, 0.1, 0.218], ["H", "8f", 0.0786, 0.2647, 0.9348], ["H", "8f", 0.0838, 0.2986, 0.1565], ["H", "8f", 0.1065, 0.2779, 0.8008], ["H", "8f", 0.1631, 0.4168, 0.7557]], "relaxed_in": "r²SCAN+rVV10", "starting_structure": "a measured one from the Crystallography Open Database"}, "ground_state": {"method": "r²SCAN+rVV10", "program": "dft", "energy_above_hull_meV_per_atom": 360, "magnetic_order": "none"}, "notes_on_the_results": {"notes": ["Every transition is moved up by 0.87 eV, which makes the least direct gap 4.14 eV, as in HSE06. The band gap in HSE06 is 4.12 eV, and without phonons nothing is absorbed between the two.", "The transition across r²SCAN+rVV10's least direct gap, at a point near k = (1, 0.39, 0), is weak: its Kane energy 2|p|²/m is 0.89 eV, as a mean over polarisations. Several states lie at each end, and the Kane energy is summed over those at one end. The first transition at that point whose mean Kane energy is 1 eV or more lies 1.72 eV higher. But absorption is strong just above that gap, so the transition across the least direct gap doesn't describe the edge.", "Some polarisation reaches 1 per μm at 4.14 eV, and each has done so by 5.17 eV. But they don't all reach it at once until 5.39 eV.", "Up to 11 eV, the mean ε₂, smoothed by 0.1 eV, has 5 peaks, of which the lowest in energy and the most prominent are 5.9 at 4.3 eV, 3.3 at 5.9 eV, 1.4 at 7.3 eV and 1.4 at 9.4 eV.", "The onsets share the error of HSE06's gap. In our tests on crystals other than halides to which it gave 4 to 6 eV, HSE06 missed 14 measured band gaps by 0.4 eV on average, nearly always too narrow, and 28 edges of absorption by as much, either way."]}, "run_times": {"this_property": ["HSE06 single point with band energies (80 atoms, 10 k-points, bands at 5 k-points): 31 s on 32 vCPUs (AMD EPYC).", "r²SCAN+rVV10 single point with independent-particle optics (80 atoms, 24 k-points, 12-point k-mesh for the optics, 332 bands, k·p interpolation between the k-points): 54 s on 16 vCPUs (AMD EPYC).", "r²SCAN+rVV10 single point with independent-particle optics (80 atoms, 24 k-points, 1 k-point for the optics, 112 empty bands): 47 s on 16 vCPUs (AMD EPYC).", "Together these used 43 vCPU-minutes."]}}